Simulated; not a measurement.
{"formula": "Mo5Si3", "space_group": "I4/mcm", "property": "electron–phonon coupling and superconductivity", "method": {"name": "Harmonic phonons and their coupling to the electrons by linear response in r²SCAN, without spin–orbit coupling, and then the isotropic Eliashberg equations, with an assumed μ* of 0.13, the conventional value (arXiv:cond-mat/9604124), which we take at the phonons' root mean square energy", "program": "dft", "known_error": "In our tests on 39 superconductors it gave 0.3 to 5.5 times the measured transition temperature, and typically 1.3 times, on 20 its λ was typically 1.5 times the value inferred from experiment, and a few metals that hardly superconduct, or don't, got transitions of up to 12 K."}, "notes": ["The mesh of phonons stands for a supercell 15 Å wide. The electrons' smearing of 0.4 eV, with which the phonons were calculated, can hide a weak charge-density wave.", "Our own script gets the gap at 0 K, which is Δ and not 2Δ, from the isotropic transition by Mitrović's fit, the coherence length from that gap, and the penetration depth from λ and the plasma energy, as means over directions for a crystal without defects."], "caution": "Some of these results are doubtful; see the notes after them.", "structure": {"cell": {"a": 9.64, "c": 4.895}, "sites": [["Mo", "4b", 0, 0.5, 0.25], ["Mo", "16k", 0.0768, 0.2239, 0], ["Si", "4a", 0, 0, 0.25], ["Si", "8h", 0.1672, 0.6672, 0]], "relaxed_in": "r²SCAN", "starting_structure": "a measured one from the Crystallography Open Database"}, "values": {"electron_phonon_coupling_lambda": 0.48, "lambda_by_the_element_that_moves": {"Mo": 0.39, "Si": 0.09}, "three_lowest_branches_share_of_lambda_percent": 8, "most_strongly_coupled_share_of_the_zone_that_gives_half_of_lambda_percent": 46, "superconducting_temperature_K": 1.3, "superconducting_temperature_at_other_mu_star_K": {"0.10": 2.4, "0.16": 0.62}, "superconducting_temperature_anisotropic_K": 1.5, "superconducting_temperature_by_mcmillans_formula_K": 1.5, "superconducting_temperature_by_allen_and_dynes_formula_K": 1.5, "superconducting_gap_meV": 0.2, "gap_spread_percent": 40, "london_penetration_depth_nm": 70, "coherence_length_nm": 260, "sommerfeld_coefficient_with_phonon_enhancement_mJ_per_K2_per_mol_of_formula_units": 13, "states_of_both_spins_at_fermi_level_per_eV_per_atom": 0.48, "plasma_energy_eV": 3.4, "root_mean_square_fermi_speed_1e6_m_per_s": 0.36, "coupling_weighted_logarithmic_mean_phonon_energy_meV": 22, "coupling_weighted_root_mean_square_phonon_energy_meV": 25, "lambda_times_mean_square_phonon_energy_meV2": 300, "phonon_energy_below_which_half_of_lambda_lies_meV": 21, "highest_phonon_energy_meV": 60}, "ground_state": {"method": "r²SCAN", "program": "dft", "energy_above_hull_meV_per_atom": 0, "magnetic_order": "none"}, "notes_on_the_results": {"notes": ["The anisotropic transition temperature is from equations that let the gap vary over the Fermi surface, and follow the density of states away from the Fermi level. At a quarter of that temperature, the middle 90% of the states at the Fermi level have gaps of 0.18 to 0.27 meV, a spread of 40% of their mean.", "With an eighth of the points on the mesh for the Fermi surface, λ comes out 2% lower, and the transition 0.1 K lower. The full mesh's density of states is within 3% of the converged one. The phonons' own mesh wasn't refined. The phonons were calculated directly at none of the wavevectors that would double the primitive cell, so an instability there could be missed."]}, "run_times": {"this_property": ["r²SCAN single point, 2 runs (16 atoms): 7 s (45 k-points) and 20 s (375 k-points) on 4 vCPUs.", "r²SCAN relaxation (16 atoms, 160 k-points, 4 steps): 19 s on 4 vCPUs (Intel Xeon 6975P-C).", "r²SCAN DFPT electron–phonon coupling with its ground state, Boltzmann resistivity and Eliashberg equations (16 atoms, 6×6×6 k-mesh, 3×3×3 q-mesh, 18×18×18 fine k- and q-mesh): 17 h on 60 vCPUs (AMD EPYC).", "Together these used 1011 vCPU-hours."]}}